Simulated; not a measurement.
{"formula": "Sc4MgIr2Zn", "space_group": "R-3m", "property": "Bader charges", "method": {"name": "r²SCAN, with Bader's analysis of the density", "program": "our DFT code", "known_error": "In our tests on over 100 crystals, our DFT code's and VASP's mean charges of an element differed by 0.01 e in the median, and by about 0.3 e at most, in perchlorates, where our DFT code's match a calculation with all the electrons."}, "notes": ["Sites are numbered by element in the order of the structure's list, and are given only where an element's atoms differ by 0.05 e or more.", "A Bader charge is not an oxidation state: in a salt it's usually smaller, and in an alloy it also counts how the atoms share the space.", "Our own script averages the atoms' charges, and gives any maximum of the density on a bond between two like atoms of a non-metal or metalloid to those atoms.", "Electrons between the atoms, as in an electride, count as an atom's unless the density has a maximum there.", "The values leave out spin–orbit coupling."], "values": {"mean_charges_e": {"Sc": 1.51, "Mg": 1.38, "Ir": -3.28, "Zn": -0.84}, "charges_of_unlike_sites_e": {"Sc1": 1.54, "Sc2": 1.48}, "mean_basin_volumes_Å3": {"Sc": 11.1, "Mg": 6.9, "Ir": 36.2, "Zn": 19.6}}, "structure": {"cell": {"a": 4.656, "c": 22.918}, "sites": [["Sc", "6c", 0, 0, 0.1276], ["Sc", "6c", 0, 0, 0.3779], ["Mg", "3a", 0, 0, 0], ["Ir", "6c", 0, 0, 0.252], ["Zn", "3b", 0, 0, 0.5]], "relaxed_in": "r²SCAN", "starting_structure": "a calculated one from the Alexandria database"}, "ground_state": {"method": "r²SCAN", "program": "our DFT code", "energy_above_hull_meV_per_atom": 27, "magnetic_order": "none"}, "run_times": {"this_property": ["Our DFT code, r²SCAN single point with Bader charges (8 atoms, 784 k-points): 27 s on 4 vCPUs (AMD EPYC)."]}}